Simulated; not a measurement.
{"series": "The residual resistivity of Al3Ti (D022) with vacancies on sites of Al", "what_changes": "their number", "about": "These values are gathered from the members' own records, and the series may have further members that aren't given here. A pair of members is compared in the methods that have both. The methods disagree on it if two put it in opposite orders, each by more than any stated margin, and it's otherwise too close to tell if one is within that margin. Signs are counted likewise. A percentage is null where the mean size is within the margin. Agreement between methods doesn't show that they're right.", "quantities": [{"quantity": "the residual resistivity, in µΩ·cm", "methods_and_checks": ["The Kubo–Greenwood formula on plane-wave DFT in VASP, with our own extrapolation from an added scattering rate η to none, in three random supercells of about 200 sites, with their atoms at rest after relaxations by a learned potential and then PBEsol. The cells' scatter leaves a value unsure by several per cent or more, in all the methods alike, so close members' order is unsure. We didn't calculate whether a crystal would hold so much disorder. We compared about 680 of our results with about 3 defects for each 100 sites, in PBEsol, with the dilute limit by another method and program, which they needn't match exactly. In hosts with ample carriers, about 530 defects with no spin gave a median of 0.99 times that limit, with four fifths between 0.78 and 1.22 times, and all between 0.3 and 2.5. Another 70 weak scatterers, whose limit is under 5 µΩ·cm, gave 0.8 to 2.3 times, and 34 that were run with spin 0.2 to 1.9. In semimetals and other hosts with few carriers, 46 gave 0.1 to 3.3 times. That leaves out the cases that we call unresolved and ten whose guests lay in another place, and no larger amount was compared. The functionals share these errors, so their spread is no bound on them. This method narrowly passed its lab check on crystals. r²SCAN (or PBEsol, for three with moments) was off by a factor of 1.32 on average, where our limit for passing is 1.35, against the measured residual resistivities of 21 crystals with 2 to 26% of vacancies or solutes. It gave 0.6 to 1.3 times the measured value, but 3.5 times for one nitride whose perfect crystal is unstable. It put in the right order all ten pairs that differ only in amount, and whose measured values differ by over 20%. None had interstitials or exchanged atoms, and none was of NiAl, TiN, Ru, Mo, Rh or Ir."], "members": [{"member": "3.1 for each 100 of all its sites, which is 4% of its Al sites", "r²SCAN": 68.6, "PBEsol": 67.1, "LDA": 67.9}, {"member": "6.2 for each 100 of all its sites, which is 8% of its Al sites", "r²SCAN": 107.0, "PBEsol": 102.0, "LDA": 102.0}, {"member": "12.0 for each 100 of all its sites, which is 16% of its Al sites", "note": "In the relaxation up to 22% of a cell's atoms on sites moved by over 0.6 Å, so the lattice has partly rebuilt itself, and the name says only how it began. A cell changed its shape by 8%, which a film's surroundings might not allow. A relaxation stopped early, with forces of up to 0.35 eV/Å and pressures of up to 0.2 GPa.", "r²SCAN": 149.0, "PBEsol": 147.0, "LDA": 148.0}], "agreement": {"margin": 2.0, "all methods": {"on_each_member's_sign": {"agree": 3, "disagree": 0}, "on_each_pair's_order": {"agree": 3, "disagree": 0}}, "PBEsol against r²SCAN": {"on_each_member's_sign": {"agree": 3, "disagree": 0}, "on_each_pair's_order": {"agree": 3, "disagree": 0}, "mean_difference": -2.83, "mean_absolute_difference_as_percent_of_the_mean_size": 2.6, "mean_absolute_difference_in_changes_between_members_as_percent_of_their_mean_size": 4.4}, "LDA against r²SCAN": {"on_each_member's_sign": {"agree": 3, "disagree": 0}, "on_each_pair's_order": {"agree": 3, "disagree": 0}, "mean_difference": -2.23, "mean_absolute_difference_as_percent_of_the_mean_size": 2.1, "mean_absolute_difference_in_changes_between_members_as_percent_of_their_mean_size": 5.3}}}]}